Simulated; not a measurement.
{"property": "core-level binding energies and their shifts (XPS)", "surface": "hydroxylated hexagonal La₂O₃(0001), with 10.0 OH per nm²", "species": "MeOH (methanol), adsorbed whole. Its O is bonded to 1 La of the surface. It donates 1 hydrogen bond. Within the slab 1 La–O bond opened.", "structure_from": "r²SCAN+rVV10 in our DFT code relaxed it, after a search with a learned potential. It's the lowest structure found in which the adsorbate stays whole, and its reactions, which may lead lower, weren't searched for. In that functional it lies at -1.09 eV from the clean slab and the free adsorbate.", "series": ["Core levels after adsorption of water and the alcohols, ROH, on hydroxylated hexagonal La₂O₃(0001), with 10.0 OH per nm², changing the group R", "Core levels after adsorption of MeOH on hydroxylated crystalline oxides, changing the oxide", "Core levels after adsorption of MeOH on hexagonal La₂O₃(0001), changing how the surface is ended"], "slab": "The slab was cut from the bulk crystal, with 2 layers of five planes, of which the lowest is held. Water was split on it, at places that were sought with the learned potential PET-MAD and ranked in r²SCAN+rVV10. Its top layer is an oxyhydroxide, with one OH in twelve buried. Its back is bare and relaxed. Here its cell has 61 O, 36 La, 16 H and C in all, on 1.20 nm², which makes 0.83 of the added species per nm². The ending has many forms. This is the lowest that a search found in this cell, and an adsorbate may bring about a lower one. The clean face is metastable, as a rearranged form of a slab of 108 atoms lies about 0.2 eV lower in r²SCAN+rVV10.", "definition": "A binding energy is the energy that takes one electron out of that atom's core shell, with the other electrons relaxed and the nuclei held, as in the main line of an X-ray photoelectron spectrum (XPS). It counts from the clean face's vacuum level, with the substrate's own lines held where they are on the clean face, as spectra are aligned in practice. A measured spectrum counts from the sample's Fermi level, and so lies several eV lower, so it's the distances between the lines here, the substrate's included, that compare with one. A shift is this line less the other, so that a positive one is a higher binding energy. Its initial-state part is the change in the depth of the shell's Kohn–Sham level without a hole, and its final-state part is the rest, which is negative where the hole is better screened. Satellites, multiplets and vibrations are left out.", "method": "Plane-wave PAW DFT in VASP 6.6.1, in r²SCAN, HSE06 and PBEsol, all on that one structure, with a cutoff of 450 eV, real-space projectors, Gaussian smearing of 0.05 eV, the Γ point, and the Coulomb kernel cut off across the vacuum. The PAW files are O, La, H and C. Each energy is the difference of two self-consistent total energies, with and without the hole (ΔSCF). The hole is spherical and has no spin, and the rest of the core is frozen. The runs have no spin. The electron leaves the slab. Our own classical correction turns the thin slab, with a hole in every cell, into a thick solid with one hole. It treats the hole as a charge in a layered dielectric (after Komsa and Pasquarello, Phys. Rev. Lett. 110, 095505, 2013), whose permittivity is the slab's own answer to a field in r²SCAN. With a hole the bands' fillings are held, with few or no empty bands, so VASP's warnings of too few bands and of their order are expected. The energy is minimised until a step gains under 3 meV, or for at most 16 steps (twice, if those still gain over 30), in PBEsol from the ground state's orbitals, and then in each other functional from the last one's. That aims at the state which grows out of the ground state, though where the hole pulls an empty level down, electrons can drift into it. Charges are Bader's, from critic2, and count the hole's own. They're only a rough guide to a shift, since a hole makes its atom's basin swell, and the border between two atoms of one element moves easily. So a species' gain of Bader electrons overstates what the hole draws from the slab, most of all where its atom is bonded to the surface. A bond here is a distance within about 0.4 Å of the sum of two covalent radii.", "scale": "The calculation gives only differences, so each functional is made to match one measured line of each element, which no shift depends on: O 1s at 539.9 eV in H2O gas (as given by Ozaki et al., 2016); C 1s at 290.84 eV in CH4 gas (as given by Wang and Chong, 2025).", "known_errors": "Our lab check was on OH, water and small molecules on oxides, half of them on TiO₂. r²SCAN missed 14 measured shifts between two lines of one element in one sample by 0.30 eV on average, or 11% of their mean size (HSE06 by 0.31 eV and PBEsol by 0.29 eV), and by 1.1 at most, and had the right sign in 14 of the 14 of 0.2 eV or more. It missed 4 distances between lines of unlike elements by 0.34 eV on average, or 0.16% (HSE06 by 0.26 eV and PBEsol by 0.53 eV), and by 0.5 at most. That met our own marks. It had no case like this one, with such a species on this sort of substrate, so these values' errors may be larger. On the molecules by which we chose the PAW files, r²SCAN's shifts differed on average from those of all-electron PySCF, whose whole core relaxes, by 0.03 eV for O (2%; 8 molecules; 0.05 eV in the final-state part alone) and 0.05 eV for C (1%; 10 molecules; 0.03 eV in the final-state part alone). In tests on a few insulators and semiconductors, a line moved by 0.03 eV on average and 0.16 at most with the holes twice as far apart, at the same coverage (21 holes, in PBEsol); by 0.03 eV on average and 0.10 at most with a thicker slab (9 holes, in PBEsol); by 0.01 eV on average and 0.08 at most with a finer k-mesh (15 holes, in PBEsol); by 0.03 eV on average and 0.13 at most with a cutoff of 600 eV and exact projectors (9 holes, in r²SCAN). Between our thin slabs of one compound, the distance of the substrate's own lines from each other varies by up to about 0.4 eV (0.7 in SrTiO₃). No shift of a surface species from a free molecule was checked against measurements, and such a one also has the error of the face's vacuum level. The lines are for this coverage, and include the field of the species in the other cells. In three PBEsol tests outside metals, a quarter of the coverage moved a line by 0.14 to 0.37 eV, or 14 to 27% of the species' change to the vacuum level. A line also depends on its structure: bonds 0.02 Å shorter moved one molecule's Hf 4f by 0.22 eV.", "not_calculated": "La's line, which charge transfer splits in two.", "substrate": {"about": "Its own lines are of a hole on one atom near the clean slab's middle, which is only 6 Å under its outermost atoms, moved by their initial-state shifts to the mean of that element's atoms there.", "doubt": "The energy of the hole in O was slow to settle, so such a line, and the shifts from it, are less sure.", "binding_energy_eV": {"O 1s": {"r²SCAN": 532.08, "HSE06": 532.0, "PBEsol": 532.34}}, "standard_deviation_of_those_atoms'_levels_in_r²SCAN_eV": {"O": 0.11}, "electronic_permittivity_in_the_slab's_middle_in_r²SCAN": 4.2, "change_of_the_vacuum_level_from_the_clean_face's_in_r²SCAN_eV": 0.06}, "lines": [{"line": "O 1s", "atom": "O1", "which_is": "O in MeOH, bonded to H and C, and to La of the surface", "atoms_like_it_with_itself": 1, "bond_lengths_ang": {"H": [1.02], "C": [1.42], "surface La": [2.66]}, "hydrogen_bonds": ["donated to O, 1.52 Å from the H"], "height_over_the_clean_face's_outermost_heavy_atom_ang": 0.7, "doubt": "Its energy was slow to settle, as La₂O₃'s is without a hole too, and so is a little less sure.", "binding_energy_eV": {"r²SCAN": 536.39, "HSE06": 536.39, "PBEsol": 536.39}, "shifts": [{"from": "the substrate's own line", "eV": {"r²SCAN": 4.3, "HSE06": 4.39, "PBEsol": 4.05}, "initial-state_part_in_r²SCAN_eV": 2.39, "final-state_part_in_r²SCAN_eV": 1.91}, {"from": "free MeOH's O bonded to H and C", "eV": {"r²SCAN": -2.72, "HSE06": -2.71, "PBEsol": -2.79}, "initial-state_part_in_r²SCAN_eV": -0.63, "final-state_part_in_r²SCAN_eV": -2.09}], "in_r²SCAN": {"bader_charge_without_and_with_the_hole_e": [-1.27, -0.75], "species'_gain_of_bader_electrons_with_the_hole": 0.18, "correction_for_the_hole's_images_already_included_eV": 3.15}}, {"line": "C 1s", "atom": "C2", "which_is": "C in MeOH, bonded to 3 H and O", "atoms_like_it_with_itself": 1, "bond_lengths_ang": {"H": [1.09, 1.1, 1.1], "O": [1.42]}, "height_over_the_clean_face's_outermost_heavy_atom_ang": 1.3, "doubt": "Its energy was slow to settle, as La₂O₃'s is without a hole too, and so is a little less sure.", "binding_energy_eV": {"r²SCAN": 290.49, "HSE06": 290.55, "PBEsol": 290.36}, "shifts": [{"from": "free MeOH's C bonded to 3 H and O", "eV": {"r²SCAN": -2.01, "HSE06": -1.97, "PBEsol": -2.12}, "initial-state_part_in_r²SCAN_eV": -0.46, "final-state_part_in_r²SCAN_eV": -1.55}], "in_r²SCAN": {"bader_charge_without_and_with_the_hole_e": [0.45, -0.6], "species'_gain_of_bader_electrons_with_the_hole": 0.14, "correction_for_the_hole's_images_already_included_eV": 3.25}}, {"line": "O 1s", "atom": "O3", "which_is": "surface O bonded to H and 2 La", "atoms_like_it_with_itself": 1, "bond_lengths_ang": {"H": [0.96], "La": [2.55, 2.57]}, "hydrogen_bonds": ["accepted from O, 1.52 Å from the H"], "height_over_the_clean_face's_outermost_heavy_atom_ang": 0.2, "doubt": "Its energy was slow to settle, as La₂O₃'s is without a hole too, and so is a little less sure.", "binding_energy_eV": {"r²SCAN": 534.89, "HSE06": 534.85, "PBEsol": 534.92}, "shifts": [{"from": "the substrate's own line", "eV": {"r²SCAN": 2.81, "HSE06": 2.85, "PBEsol": 2.58}, "initial-state_part_in_r²SCAN_eV": 1.27, "final-state_part_in_r²SCAN_eV": 1.54}], "in_r²SCAN": {"bader_charge_without_and_with_the_hole_e": [-1.36, -0.82], "correction_for_the_hole's_images_already_included_eV": 3.03}}], "agreement_of_the_functionals": {"shifts_whose_sign_they_agree_on": 4, "shifts_whose_sign_they_disagree_on": 0, "their_mean_span": "0.21 eV, or 7% of the shifts' mean size"}, "clean_face's_top_atoms'_binding_energies_in_r²SCAN_eV": ["O bonded to H and 2 La, 0.0 Å deep: 534.17", "O bonded to H and 3 La, 0.3 Å deep: 534.66", "O bonded to 4 La, 2.4 Å deep: 532.16", "O bonded to 6 La, 3.3 Å deep: 531.82", "O bonded to 5 La, 3.2 Å deep: 531.90"], "structure": {"about": "In Å, with z along the outward normal. The atoms with lines are numbered, and the rest of the species and the slab's nearest atoms follow.", "cell_ang": [[11.786, 0.0, 0.0], [-5.893, 10.207, 0.0], [0.0, 0.0, 24.0]], "atoms": ["O1 0.00 0.00 0.00", "C2 -1.21 -0.31 0.68", "O3 0.27 2.46 -0.50", "H -1.05 -0.34 1.77", "H -1.98 0.43 0.46", "H -1.56 -1.29 0.34", "H 0.11 1.02 -0.04", "H 0.26 3.17 0.14", "H 2.16 0.48 -0.61", "H 0.14 -2.86 -0.49", "La -1.69 2.89 -2.09", "H -3.92 2.05 0.06", "La 1.95 2.88 -2.39", "O -3.62 1.92 -0.85", "La 0.18 -0.57 -2.60", "H -3.68 -2.59 -0.62", "O 2.30 0.57 -1.56", "O -3.21 -2.48 -1.45", "O 0.09 -2.69 -1.44", "H 2.28 -1.75 -0.21", "O 0.00 4.13 -3.12", "O 2.21 4.93 -1.02", "H 2.25 4.96 -0.06", "O -1.81 0.61 -2.78", "O -1.64 5.17 -0.93", "La -3.90 -0.30 -2.32", "O 0.70 1.47 -3.91"]}, "run_times": ["the ground state of a slab in VASP, in PBEsol and then r²SCAN and then HSE06, with its answer to a field (114 atoms): 5,076 s on 16 vCPUs (AMD EPYC).", "a core hole of a slab in VASP, in PBEsol and then r²SCAN and then HSE06, 3 runs (114 atoms): 2,073 to 2,370 s each on 16 vCPUs (AMD EPYC, Intel Xeon)."]}